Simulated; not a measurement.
{"formula": "BaFe2As2", "space_group": "I4/mmm", "property": "electric field gradients and quadrupole couplings", "method": {"name": "r²SCAN", "program": "dft", "known_error": "In our tests on 74 crystals, none a known magnet or with a U, 83 quadrupole couplings lay typically 10% from the measured ones, but small ones can be far off, and in four salts with nearly degenerate d orbitals Fe's Mössbauer splittings were mostly 1.6 to 3 times too large."}, "notes": ["The gradients are for atoms at rest. Vzz is the tensor's principal value of largest size. A coupling is the size of eQVzz/h, for the isotope's tabulated quadrupole moment Q (Stone, IAEA, INDC(NDS)-0833, 2021).", "The gradients are those of the magnetic state, whose order, uneven filling of the orbitals or slight distortion can give a site a gradient or an asymmetry that the structure's symmetry forbids. Where it makes a site's atoms differ, the largest is given. An NQR line leaves out the hyperfine field of that order, which would split it.", "The remaining notes are on the crystal's structure and ground state.", "In square sheets of Fe in tetrahedra, r²SCAN gives moments that are too large, and often a gap. Real crystals with such sheets are mostly metals, with smaller moments or, as in FeSe and LiFeAs, no magnetic order.", "r²SCAN can give a metal moments that are too large, or that the real one lacks, and can choose the wrong order."], "caution": "Some of these results are doubtful; see the notes after them.", "structure": {"cell": {"a": 4.038, "c": 13.198}, "sites": [["Ba", "2a", 0, 0, 0], ["Fe", "4d", 0, 0.5, 0.25], ["As", "4e", 0, 0, 0.3546]], "relaxed_in": "r²SCAN", "starting_structure": "a measured one from the Crystallography Open Database"}, "values": {"sites": {"Ba": {"Vzz_1e21_V_per_m2": -5.89, "asymmetry": 0.35, "isotope": "137Ba", "quadrupole_coupling_size_MHz": 33.6, "highest_NQR_line_MHz": 17.1}, "Fe": {"Vzz_1e21_V_per_m2": -2.51, "asymmetry": 0.77}, "As": {"Vzz_1e21_V_per_m2": -0.83, "asymmetry": 0.76, "Vzz_axis": "along c", "isotope": "75As", "quadrupole_coupling_size_MHz": 6.22, "highest_NQR_line_MHz": 3.39}}}, "ground_state": {"method": "r²SCAN", "program": "dft", "energy_above_hull_meV_per_atom": 0, "magnetic_order": "antiferromagnetic"}, "notes_on_the_results": {"notes": ["By Löwdin's projections, As's p orbital along the axis of Vzz holds 1.38 electrons, and the two across it 1.37 each on average. These counts move charge from anions to cations, so they compare only between sites with like neighbours, and to about 0.03 electron. So small an imbalance says little about the gradient.", "At Ba and Fe, a coarser mesh of k-points may change the gradient by up to a quarter, or by 0.04 × 10²¹ V/m² where it is small.", "The remaining notes are on the crystal's structure and ground state.", "Its volume ends 5% larger than in the measured structure from which it began, which is beyond the usual error.", "In its magnetic order, a distortion strains the crystal by up to 2.2%, which is averaged out in the structure that is given."]}, "run_times": {"this_property": ["r²SCAN single point with electric field gradients, 2 runs (10 atoms, spin-polarised): 46 s (864 k-points) and 90 s (2,000 k-points) on 16 vCPUs (AMD EPYC).", "r²SCAN single point (10 atoms, 512 k-points, spin-polarised): 51 s on 16 vCPUs (Intel Xeon).", "Together these used 50 vCPU-minutes."]}}